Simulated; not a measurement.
{"formula": "Na3Bi", "space_group": "P6_3/mmc", "property": "lattice thermal conductivity", "of": {"temperature_K": 300}, "method": {"name": "the phonons' Boltzmann equation by relaxation times, with three-phonon and isotope scattering, and wave-like tunnelling between branches, on forces from r²SCAN+rVV10", "program": "The DFT code and phono3py 4.13, with our own scripts for the force constants", "known_error": "In our tests near 300 K, some in PBEsol, crystals that were too anharmonic for this method or had imaginary modes came out at 0.3 to 4 times the measured value."}, "notes": ["An element's sites are numbered in the order in which the structure lists them.", "The vibrations are calculated without spin–orbit coupling, which can shift them with such heavy atoms.", "The remaining notes are on the crystal's structure and ground state.", "Without spin–orbit coupling, the gap in r²SCAN+rVV10 of a compound of Pb, Bi or Po can be far wider than the real one, as it is in PbTe and Bi₂Te₃.", "With spin–orbit coupling a gap in r²SCAN+rVV10 is usually too narrow, so it needn't be nearer the real one than the gap without."], "caution": "Some of these results are doubtful; see the notes after them.", "values": {"conductivity_W_per_m_K": null}, "structure": {"cell": {"a": 5.397, "c": 9.601}, "sites": [["Na", "2b", 0, 0, 0.25], ["Na", "4f", "1/3", "2/3", 0.5832], ["Bi", "2c", "1/3", "2/3", 0.25]], "relaxed_in": "r²SCAN+rVV10", "starting_structure": "a measured one from the Crystallography Open Database"}, "ground_state": {"method": "r²SCAN+rVV10", "program": "dft", "energy_above_hull_meV_per_atom": 0, "magnetic_order": "none"}, "notes_on_the_results": {"notes": ["The conductivity isn't settled, since the fitted force constants give imaginary phonons, among them one of 20i cm⁻¹ at K (in the Brillouin zone of P6_3/mmc), with 100% of its kinetic energy on Na (52% on Na2 and 48% on Na1), so the crystal may be unstable at 0 K in this method, though the error from the fit or the k-points can be as large in a soft mode.", "With the imaginary modes simply left out, phono3py gives 0.69 W/(m K) at 300 K, as a mean over directions, with principal values from 0.66 to 0.70. That is by relaxation times and tunnelling, and without four-phonon scattering. It may be far off, and counts as no value. In our test in DFT, five real crystals with modes of up to 110i cm⁻¹ came out at 0.3 to 1.9 times their measured conductivities.", "Its harmonic spectrum, by frozen waves, leaves it unsettled whether any mode is imaginary. The lowest came out at 19i cm⁻¹ at K."]}, "run_times": {"this_property": ["Drawing of randomly displaced supercells: 1 s on 4 vCPUs (Intel Xeon).", "r²SCAN+rVV10 single point, 82 runs: from 13 s (24 atoms, 3×3×3 k-mesh) to 58 s (40 atoms, 48 k-points) on 16 vCPUs, summing to 34 min.", "phono3py, harmonic phonons, after a fit of force constants to given forces (8 atoms, 1,183 q-points): 9 s on 16 vCPUs (Intel Xeon).", "phono3py, phonon Boltzmann transport by relaxation times with three-phonon scattering, after a fit of force constants to given forces (8 atoms, 1,183 q-points): 54 s on 16 vCPUs (Intel Xeon).", "Together these used 9.3 vCPU-hours."]}}